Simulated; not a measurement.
{"formula": "ScRh3Si7", "space_group": "R-3c", "property": "surface energy and work function", "of": {"face": "(1 0 -1 1)", "terminations": ["Si, with RhSi at 0.63 Å and Si at 1.10 Å beneath it as cut", "Si, with RhSi at 0.65 Å and Sc at 1.07 Å beneath it as cut"]}, "method": {"name": "r²SCAN on a slab", "program": "dft", "known_error": "In our r²SCAN tests, work functions were 0.2 eV too low on average and up to 0.7 (37 faces of 16 crystals), and five elements' mean surface energies within 21% of measurement; compounds' are untested."}, "notes": ["The surface stress is rough: in our test on one face of a metal, it went from 0.8 to 1.9 N/m with the mesh and the thickness.", "The cut isn't flat, but goes round some atoms.", "The cut breaks 13.5 Rh–Si (2.42 to 2.48 Å), 11.6 Sc–Si (3.06 to 3.16 Å), 7.7 Si–Si (2.56 Å) and 5.8 Sc–Rh (3.03 Å) bonds per nm², for the two new faces together.", "The slab's two sides differ, so its energy and stress are their means, and any pair of numbers is in the order of the terminations.", "The slab is bare and stoichiometric. A learned potential (PET-OMat) chose its cut and starting positions, from which r²SCAN relaxed it, with its middle held. A reconstruction may have been missed, and no other thickness was tried."], "caution": "Some of these results are doubtful; see the notes after them.", "structure": {"cell": {"a": 7.528, "c": 19.627}, "sites": [["Sc", "6b", 0, 0, 0], ["Rh", "18e", 0.3227, 0, 0.25], ["Si", "6a", 0, 0, 0.25], ["Si", "36f", 0.0115, 0.2016, 0.1366]], "relaxed_in": "r²SCAN", "starting_structure": "a measured one from the Crystallography Open Database", "slab": {"atoms": 44, "thickness_A": 12.4, "surface_cell": {"a": 7.53, "b": 7.85, "gamma": 118.6}}}, "values": {"mean_surface_energy_J_per_m2": 1.61, "work_function_eV": [4.47, 4.38], "mean_tensile_surface_stress_averaged_over_directions_N_per_m": 1.1, "outer_atoms_move_out_from_slab_middle_A": [{"Si": -0.31}, {"Si": -0.8}]}, "ground_state": {"method": "r²SCAN", "program": "dft", "energy_above_hull_meV_per_atom": 2, "magnetic_order": "none"}, "notes_on_the_results": {"notes": ["Relaxing forms new Rh–Si bonds of 2.58 Å in place of severed ones.", "It moves Si atoms by up to 1.1 Å, so the values are of a face that has rearranged, and may no longer end as it was cut.", "Another cut of this face gives 1.64 J/m², as the mean of its two sides.", "Another cut of this face gives 1.69 J/m²."]}, "run_times": {"this_property": ["The learned potential PET-OMat, first guess at the structure, which DFT may not use (22 atoms): 9 s on 4 vCPUs (AMD EPYC).", "The learned potential PET-OMat, screening and relaxations of candidate slabs, 3 runs (at most 112 atoms): from 91 s (1 face) to 8.0 min (14 faces) on 16 vCPUs, summing to 11 min.", "r²SCAN relaxation in a fixed cell, 7 runs (cell with vacuum): from 34 s (44 atoms, 25 k-points, 5 steps) to 4.0 min (88 atoms, 15 k-points, 7 steps) on 16 vCPUs (AMD EPYC), summing to 15 min.", "r²SCAN single point, 12 runs: from 38 s (44 atoms, 64 k-points, cell with vacuum) to 5.2 min (88 atoms, 35 k-points, cell with vacuum) on 16 vCPUs (AMD EPYC), summing to 28 min.", "Together these used 14 vCPU-hours.", "These runs were for 7 cuts of its faces together."]}}